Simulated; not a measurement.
{"material": "amorphous B₀.₆Ga₀.₄O₁.₅ on InAs", "family": "amorphous insulators on silicon, germanium and other cubic channels", "design": {"channel": "InAs", "host": "B", "guest": "Ga", "share": 0.4, "nitrogen": 0}, "what": "one periodic stack of amorphous B₀.₆Ga₀.₄O₁.₅ and InAs(001), with two interfaces", "formula": "Ga31In48As40B47O129", "method": "A stack is periodic, with two abrupt interfaces on InAs(001), and has no native oxide, interlayer, hydrogen or fixed charge. Both of the channel's faces end in In. The insulator has just enough extra anions to take the electrons of the faces' cut bonds. The insulator was melted and quenched between the faces by the learned potential PET-MAD, with every mass set to 25 u, under restraints that keep the channel whole, its back bonds free of anions, the anions apart and the film unpolarised. Then r²SCAN relaxed it for up to about eight steps at one k-point, with the channel's inner planes held, and lined up the two sides by the potentials at their atoms. The insulator's edges are medians over 6 cells of the glass alone, which PET-MAD quenched and r²SCAN relaxed. They are from PBE0 with 1/ε∞ of exact exchange, in one snapshot of PET-MAD's zero-point and 300 K vibrations. The channel's edges are HSE06's at r²SCAN's lattice, with the valence edge raised as spin–orbit coupling raises r²SCAN's. The code is our DFT code, but for the channel's lattice and spin–orbit shift and the glass's ε∞, which are VASP's.", "check_against_measurements": {"summary": "This method failed its check, against internal photoemission from one group on 12 channels and photoemission from seven groups on silicon. Between channels, a change in the insulator's conduction edge over the channel's valence edge was 0.68 eV off (root mean square), where 0.5 was allowed and predicting no change gives 0.70. A change of insulator was 0.69 eV off for electrons, against 0.64, and 0.87 for holes, against 0.92. Without silica, both were about twice as far off as predicting no change. Against internal photoemission, the conduction edges of insulators other than silica lay 0.5 eV too low on silicon, on average, and 0.5 eV too high on germanium. Barriers for holes were 0.7 eV too high on average, and Al₂O₃'s and HfO₂'s on silicon 0.9 to 2.3 eV too high. Nine of the alloy channels weren't compared, SiGe among them. The channel's gap, which the barrier for electrons subtracts, is unchecked, as are the density, the permittivity and the bonds.", "properties": {}}, "caveats": ["The potential feels no long-range field, and it sets where the ions near the interface end up, and so the interface's dipole. Melting eight pairs again in r²SCAN moved their mean barriers by up to 0.7 eV, and the standard errors leave that out.", "A stack has a gap if r²SCAN gives it over 0.3 eV at its one k-point. The others are averaged in, and the mean is unsound if they are the majority.", "By our own rule, a cell is partly crystallised if its cations' strongest Bragg peak is over half a perfect crystal's. Glassy ones have 0.15 to 0.4 of it, and some lie between.", "The hybrid's gaps of these glasses can miss those of real films by about 2 eV either way. Silica's is 9.9 eV against a measured 8.9 (Afanas'ev and Stesmans, 2000)."], "this_stack": {"electron_barrier_ev": 3.014, "hole_barrier_ev": 4.095, "r2scan_gap_at_one_k_point_ev": 1.047}, "mean_of_all_stacks": {"electron_barrier_ev": 3.417, "hole_barrier_ev": 3.695, "percent_with_a_gap": 100.0}, "partly_crystallised": false, "strongest_bragg_peak_of_the_cations": 0.104, "mean_atom_of_the_channel_faces": {"bonds_to_insulator_anions": 2.625, "bonds_to_insulator_cations": 0.188, "bonds_along_the_face": 0.0, "share_with_under_four_bonds": 0.0}, "largest_force_left_ev_angstrom": 0.168, "quench_ps": 14.7, "structure_from_learned_potential": {"lattice_angstrom": [[12.219, 0.0, 0.0], [0.0, 12.219, 0.0], [0.0, 0.0, 35.184]], "sites_fractional": [["In", 0.9999, 0.9776, 0.4415], ["In", 0.2208, 0.2214, 0.4233], ["In", 0.9621, 0.4906, 0.4455], ["In", 0.2912, 0.7806, 0.4495], ["In", 0.5286, 0.998, 0.4319], ["In", 0.762, 0.2608, 0.4148], ["In", 0.5165, 0.569, 0.459], ["In", 0.7612, 0.7573, 0.4206], ["As", 0.1106, 0.3816, 0.3921], ["As", 0.3864, 0.1227, 0.3907], ["As", 0.1337, 0.8656, 0.3971], ["As", 0.3804, 0.6317, 0.3995], ["As", 0.6132, 0.3966, 0.3945], ["As", 0.8883, 0.1119, 0.3869], ["As", 0.6289, 0.879, 0.3829], ["As", 0.8866, 0.614, 0.3881], ["In", 0.0033, 0.2528, 0.3459], ["In", 0.2487, 0.9963, 0.3491], ["In", 0.0097, 0.7533, 0.3484], ["In", 0.2515, 0.5039, 0.3515], ["In", 0.5067, 0.26, 0.3482], ["In", 0.756, 0.0072, 0.3433], ["In", 0.4907, 0.7429, 0.3478], ["In", 0.7465, 0.497, 0.3471], ["As", 0.125, 0.125, 0.3039], ["As", 0.375, 0.375, 0.3039], ["As", 0.125, 0.625, 0.3039], ["As", 0.375, 0.875, 0.3039], ["As", 0.625, 0.125, 0.3039], ["As", 0.875, 0.375, 0.3039], ["As", 0.625, 0.625, 0.3039], ["As", 0.875, 0.875, 0.3039], ["In", 0.0, 0.0, 0.2605], ["In", 0.25, 0.25, 0.2605], ["In", 0.0, 0.5, 0.2605], ["In", 0.25, 0.75, 0.2605], ["In", 0.5, 0.0, 0.2605], ["In", 0.75, 0.25, 0.2605], ["In", 0.5, 0.5, 0.2605], ["In", 0.75, 0.75, 0.2605], ["As", 0.125, 0.375, 0.2171], ["As", 0.375, 0.125, 0.2171], ["As", 0.125, 0.875, 0.2171], ["As", 0.375, 0.625, 0.2171], ["As", 0.625, 0.375, 0.2171], ["As", 0.875, 0.125, 0.2171], ["As", 0.625, 0.875, 0.2171], ["As", 0.875, 0.625, 0.2171], ["In", 0.0, 0.25, 0.1736], ["In", 0.25, 0.0, 0.1736], ["In", 0.0, 0.75, 0.1736], ["In", 0.25, 0.5, 0.1736], ["In", 0.5, 0.25, 0.1736], ["In", 0.75, 0.0, 0.1736], ["In", 0.5, 0.75, 0.1736], ["In", 0.75, 0.5, 0.1736], ["As", 0.125, 0.125, 0.1302], ["As", 0.375, 0.375, 0.1302], ["As", 0.125, 0.625, 0.1302], ["As", 0.375, 0.875, 0.1302], ["As", 0.625, 0.125, 0.1302], ["As", 0.875, 0.375, 0.1302], ["As", 0.625, 0.625, 0.1302], ["As", 0.875, 0.875, 0.1302], ["In", 0.0032, 0.0017, 0.0839], ["In", 0.2542, 0.2471, 0.0859], ["In", 0.0063, 0.4945, 0.0901], ["In", 0.2484, 0.7535, 0.0853], ["In", 0.5016, 0.998, 0.0867], ["In", 0.759, 0.2412, 0.0873], ["In", 0.4932, 0.504, 0.086], ["In", 0.7413, 0.7587, 0.0905], ["As", 0.1304, 0.3825, 0.0431], ["As", 0.3876, 0.1284, 0.0415], ["As", 0.1156, 0.8638, 0.0394], ["As", 0.3852, 0.6413, 0.0391], ["As", 0.6227, 0.3659, 0.0497], ["As", 0.8969, 0.1452, 0.0386], ["As", 0.6285, 0.8756, 0.0432], ["As", 0.8801, 0.6341, 0.0569], ["In", 0.9933, 0.3198, 0.9903], ["In", 0.2491, 0.0014, 0.0064], ["In", 0.9686, 0.7278, 0.9976], ["In", 0.2256, 0.5401, 0.005], ["In", 0.546, 0.2249, 0.0002], ["In", 0.7725, 0.0006, 0.0067], ["In", 0.5396, 0.739, 0.993], ["In", 0.751, 0.5094, 0.0186], ["Ga", 0.5583, 0.7486, 0.8917], ["B", 0.8088, 0.8327, 0.9442], ["O", 0.6812, 0.7655, 0.8549], ["B", 0.0158, 0.2448, 0.7467], ["B", 0.3437, 0.9359, 0.7636], ["B", 0.2369, 0.4981, 0.9089], ["O", 0.0338, 0.9056, 0.6932], ["B", 0.0883, 0.3278, 0.6072], ["O", 0.206, 0.7197, 0.6108], ["O", 0.1736, 0.418, 0.8884], ["O", 0.6293, 0.0773, 0.9833], ["O", 0.9356, 0.3068, 0.8869], ["O", 0.3022, 0.6416, 0.7668], ["O", 0.9503, 0.871, 0.5138], ["O", 0.1973, 0.4644, 0.5427], ["O", 0.5071, 0.6321, 0.5957], ["O", 0.413, 0.915, 0.4629], ["O", 0.158, 0.2087, 0.8592], ["O", 0.6108, 0.3637, 0.541], ["O", 0.3767, 0.4313, 0.7477], ["Ga", 0.1644, 0.3773, 0.5007], ["Ga", 0.297, 0.7298, 0.7216], ["O", 0.9201, 0.7884, 0.5953], ["B", 0.5896, 0.3553, 0.6303], ["Ga", 0.7161, 0.6136, 0.9399], ["O", 0.993, 0.4683, 0.9448], ["O", 0.2843, 0.0088, 0.7458], ["Ga", 0.4184, 0.5414, 0.7788], ["B", 0.564, 0.0048, 0.6268], ["O", 0.0774, 0.2422, 0.9428], ["Ga", 0.9853, 0.2049, 0.4757], ["B", 0.3284, 0.972, 0.4808], ["O", 0.4259, 0.693, 0.4885], ["Ga", 0.0856, 0.2933, 0.8926], ["O", 0.3643, 0.4906, 0.9], ["Ga", 0.1186, 0.529, 0.852], ["O", 0.4193, 0.4391, 0.4767], ["B", 0.5237, 0.3492, 0.8101], ["O", 0.4888, 0.2921, 0.776], ["B", 0.9752, 0.8294, 0.91], ["O", 0.5584, 0.0534, 0.9204], ["B", 0.1309, 0.146, 0.9531], ["B", 0.0864, 0.3713, 0.7946], ["B", 0.8436, 0.2843, 0.8641], ["O", 0.8725, 0.8787, 0.914], ["O", 0.4681, 0.9547, 0.6194], ["B", 0.4279, 0.1524, 0.5049], ["B", 0.4269, 0.9058, 0.586], ["O", 0.5412, 0.0661, 0.7267], ["O", 0.2367, 0.5715, 0.8235], ["B", 0.2009, 0.2309, 0.8251], ["B", 0.6522, 0.4353, 0.5164], ["B", 0.8394, 0.7434, 0.7982], ["O", 0.7548, 0.0547, 0.9344], ["B", 0.7344, 0.0517, 0.5815], ["Ga", 0.7601, 0.0892, 0.4928], ["O", 0.8661, 0.8582, 0.4545], ["Ga", 0.2367, 0.1491, 0.7534], ["O", 0.635, 0.0244, 0.5972], ["O", 0.8438, 0.8565, 0.9806], ["O", 0.8275, 0.0749, 0.5998], ["O", 0.0478, 0.8659, 0.8845], ["O", 0.5554, 0.2665, 0.611], ["B", 0.3943, 0.3246, 0.7513], ["Ga", 0.5056, 0.943, 0.826], ["O", 0.3651, 0.3161, 0.5598], ["O", 0.5272, 0.6433, 0.7701], ["O", 0.1772, 0.8046, 0.7182], ["O", 0.4844, 0.9022, 0.5527], ["O", 0.0148, 0.655, 0.5384], ["Ga", 0.5299, 0.7872, 0.7468], ["O", 0.9969, 0.2923, 0.5954], ["B", 0.8802, 0.4894, 0.9543], ["O", 0.8321, 0.8644, 0.6541], ["O", 0.3519, 0.0774, 0.4946], ["O", 0.5661, 0.4607, 0.6198], ["O", 0.6839, 0.1738, 0.6989], ["O", 0.3269, 0.9856, 0.9486], ["O", 0.8331, 0.5717, 0.6656], ["O", 0.8384, 0.259, 0.5246], ["O", 0.4539, 0.3997, 0.9542], ["B", 0.7868, 0.5584, 0.585], ["O", 0.7233, 0.7691, 0.9355], ["O", 0.891, 0.3246, 0.4601], ["B", 0.8627, 0.8326, 0.4935], ["O", 0.6428, 0.3372, 0.6648], ["O", 0.9976, 0.6188, 0.6978], ["B", 0.5899, 0.5611, 0.6056], ["Ga", 0.5559, 0.1501, 0.768], ["O", 0.1441, 0.856, 0.5683], ["O", 0.1165, 0.9742, 0.8354], ["O", 0.4942, 0.1369, 0.5372], ["O", 0.1373, 0.1199, 0.9896], ["O", 0.2659, 0.1488, 0.8088], ["O", 0.4956, 0.8066, 0.9399], ["O", 0.6, 0.2773, 0.9489], ["O", 0.1228, 0.6903, 0.7878], ["Ga", 0.2843, 0.4163, 0.5822], ["Ga", 0.7393, 0.6347, 0.499], ["O", 0.5924, 0.6104, 0.9093], ["O", 0.0101, 0.816, 0.7524], ["O", 0.5643, 0.396, 0.8968], ["O", 0.481, 0.4516, 0.8188], ["O", 0.7773, 0.2193, 0.6402], ["O", 0.0913, 0.1358, 0.448], ["O", 0.7414, 0.7077, 0.78], ["O", 0.9952, 0.7452, 0.9344], ["B", 0.2249, 0.811, 0.5897], ["B", 0.3501, 0.6666, 0.5143], ["O", 0.855, 0.5988, 0.9711], ["O", 0.7409, 0.4108, 0.4937], ["O", 0.8501, 0.486, 0.6054], ["B", 0.7376, 0.7159, 0.7382], ["O", 0.6678, 0.649, 0.4521], ["O", 0.3598, 0.9409, 0.8042], ["O", 0.0026, 0.4928, 0.6461], ["Ga", 0.2546, 0.0173, 0.8355], ["O", 0.0932, 0.1647, 0.745], ["O", 0.9054, 0.0883, 0.6621], ["O", 0.5928, 0.0352, 0.6627], ["O", 0.6185, 0.5443, 0.5137], ["O", 0.9739, 0.4711, 0.5377], ["O", 0.8297, 0.6779, 0.7221], ["O", 0.0401, 0.4362, 0.8211], ["O", 0.991, 0.5743, 0.8773], ["Ga", 0.9497, 0.3311, 0.5467], ["O", 0.4508, 0.2472, 0.4857], ["O", 0.1685, 0.5614, 0.6727], ["Ga", 0.4571, 0.9444, 0.9194], ["Ga", 0.0575, 0.6042, 0.9294], ["O", 0.8463, 0.4037, 0.9818], ["O", 0.3279, 0.8585, 0.5894], ["O", 0.4988, 0.6525, 0.8488], ["O", 0.8218, 0.5943, 0.5505], ["B", 0.268, 0.0294, 0.9184], ["B", 0.7459, 0.8555, 0.845], ["B", 0.4075, 0.5988, 0.5838], ["O", 0.8048, 0.4942, 0.9201], ["O", 0.5476, 0.0854, 0.8172], ["B", 0.8397, 0.1248, 0.6354], ["Ga", 0.8244, 0.0313, 0.888], ["Ga", 0.0154, 0.8027, 0.5532], ["O", 0.6374, 0.601, 0.9862], ["O", 0.1055, 0.6319, 0.9812], ["Ga", 0.1358, 0.588, 0.5191], ["O", 0.9333, 0.6879, 0.7936], ["O", 0.7748, 0.7798, 0.5083], ["B", 0.0605, 0.558, 0.6721], ["O", 0.1112, 0.5012, 0.4758], ["O", 0.8339, 0.8306, 0.8221], ["O", 0.3654, 0.6214, 0.5495], ["O", 0.9095, 0.2305, 0.7368], ["O", 0.7057, 0.171, 0.7776], ["Ga", 0.8047, 0.1317, 0.7391], ["B", 0.6027, 0.0886, 0.6957], ["O", 0.9641, 0.0406, 0.8713], ["O", 0.4902, 0.8787, 0.8724], ["B", 0.371, 0.4479, 0.9365], ["O", 0.317, 0.0132, 0.8839], ["Ga", 0.6745, 0.176, 0.8297], ["O", 0.8037, 0.3748, 0.847], ["O", 0.9044, 0.077, 0.4805], ["O", 0.3919, 0.8457, 0.7436], ["O", 0.5718, 0.8469, 0.7938], ["O", 0.0632, 0.273, 0.515], ["O", 0.7908, 0.182, 0.8629], ["Ga", 0.507, 0.2806, 0.5622], ["B", 0.7036, 0.2447, 0.6669], ["B", 0.886, 0.623, 0.6949], ["O", 0.5936, 0.2993, 0.8324], ["B", 0.0751, 0.8423, 0.7207], ["O", 0.7224, 0.2241, 0.4732], ["Ga", 0.5084, 0.5169, 0.8738], ["O", 0.037, 0.3491, 0.7612], ["B", 0.7917, 0.3076, 0.4911], ["B", 0.8944, 0.5146, 0.6394], ["O", 0.3423, 0.5351, 0.6086], ["Ga", 0.5992, 0.7041, 0.813], ["O", 0.8119, 0.9895, 0.73], ["O", 0.1914, 0.601, 0.9042], ["B", 0.6452, 0.0663, 0.9437], ["O", 0.2316, 0.9216, 0.4814], ["O", 0.2415, 0.6856, 0.5037], ["B", 0.878, 0.8295, 0.6245], ["O", 0.7259, 0.9584, 0.857], ["Ga", 0.9004, 0.9621, 0.6902], ["B", 0.3848, 0.3375, 0.4786], ["O", 0.184, 0.3536, 0.617], ["Ga", 0.5737, 0.0017, 0.5324], ["O", 0.3692, 0.6781, 0.6821], ["O", 0.8873, 0.5856, 0.4896], ["Ga", 0.2725, 0.6351, 0.646], ["O", 0.1733, 0.0854, 0.9232], ["O", 0.6534, 0.7635, 0.7203], ["O", 0.7247, 0.043, 0.5425], ["O", 0.2728, 0.3082, 0.4748], ["B", 0.9234, 0.5706, 0.5292], ["B", 0.0403, 0.9633, 0.863], ["O", 0.2649, 0.4607, 0.9502], ["O", 0.1874, 0.3199, 0.8024], ["B", 0.545, 0.3577, 0.9315], ["Ga", 0.8878, 0.4665, 0.8766], ["B", 0.2167, 0.6347, 0.7929], ["B", 0.025, 0.7324, 0.7767], ["O", 0.3437, 0.2391, 0.7358], ["O", 0.6918, 0.5997, 0.5984], ["O", 0.6263, 0.0149, 0.4818]]}, "structure_after_r2scan": {"lattice_angstrom": [[12.219, 0.0, 0.0], [0.0, 12.219, 0.0], [0.0, 0.0, 35.184]], "sites_fractional": [["In", 0.0353, 0.9689, 0.4602], ["In", 0.2137, 0.2247, 0.4229], ["In", 0.9507, 0.4892, 0.4428], ["In", 0.2845, 0.7629, 0.441], ["In", 0.5058, 0.9903, 0.4349], ["In", 0.7587, 0.2614, 0.4173], ["In", 0.5088, 0.5707, 0.4566], ["In", 0.7539, 0.7609, 0.4183], ["As", 0.1062, 0.3822, 0.39], ["As", 0.3812, 0.1249, 0.3918], ["As", 0.1278, 0.8678, 0.3995], ["As", 0.3826, 0.6213, 0.3947], ["As", 0.6102, 0.3956, 0.3957], ["As", 0.8829, 0.1077, 0.3907], ["As", 0.6174, 0.8845, 0.3837], ["As", 0.88, 0.6164, 0.3871], ["In", 0.9939, 0.2453, 0.3473], ["In", 0.2472, 0.9946, 0.3504], ["In", 0.0087, 0.7532, 0.3493], ["In", 0.2484, 0.4975, 0.35], ["In", 0.5064, 0.2589, 0.3488], ["In", 0.7548, 0.0081, 0.3449], ["In", 0.4921, 0.7431, 0.3468], ["In", 0.7431, 0.4934, 0.3472], ["As", 0.125, 0.125, 0.3039], ["As", 0.375, 0.375, 0.3039], ["As", 0.125, 0.625, 0.3039], ["As", 0.375, 0.875, 0.3039], ["As", 0.625, 0.125, 0.3039], ["As", 0.875, 0.375, 0.3039], ["As", 0.625, 0.625, 0.3039], ["As", 0.875, 0.875, 0.3039], ["In", 0.0, 0.0, 0.2605], ["In", 0.25, 0.25, 0.2605], ["In", 0.0, 0.5, 0.2605], ["In", 0.25, 0.75, 0.2605], ["In", 0.5, 0.0, 0.2605], ["In", 0.75, 0.25, 0.2605], ["In", 0.5, 0.5, 0.2605], ["In", 0.75, 0.75, 0.2605], ["As", 0.125, 0.375, 0.2171], ["As", 0.375, 0.125, 0.2171], ["As", 0.125, 0.875, 0.2171], ["As", 0.375, 0.625, 0.2171], ["As", 0.625, 0.375, 0.2171], ["As", 0.875, 0.125, 0.2171], ["As", 0.625, 0.875, 0.2171], ["As", 0.875, 0.625, 0.2171], ["In", 0.0, 0.25, 0.1736], ["In", 0.25, 0.0, 0.1736], ["In", 0.0, 0.75, 0.1736], ["In", 0.25, 0.5, 0.1736], ["In", 0.5, 0.25, 0.1736], ["In", 0.75, 0.0, 0.1736], ["In", 0.5, 0.75, 0.1736], ["In", 0.75, 0.5, 0.1736], ["As", 0.125, 0.125, 0.1302], ["As", 0.375, 0.375, 0.1302], ["As", 0.125, 0.625, 0.1302], ["As", 0.375, 0.875, 0.1302], ["As", 0.625, 0.125, 0.1302], ["As", 0.875, 0.375, 0.1302], ["As", 0.625, 0.625, 0.1302], ["As", 0.875, 0.875, 0.1302], ["In", 0.0067, 0.9975, 0.0842], ["In", 0.2535, 0.2474, 0.0854], ["In", 0.0083, 0.4929, 0.0893], ["In", 0.2497, 0.7513, 0.0845], ["In", 0.501, 0.9974, 0.0865], ["In", 0.7567, 0.2433, 0.0875], ["In", 0.4942, 0.5023, 0.0856], ["In", 0.7444, 0.7554, 0.0899], ["As", 0.127, 0.3774, 0.0407], ["As", 0.3837, 0.1246, 0.0403], ["As", 0.1147, 0.8601, 0.0372], ["As", 0.3794, 0.6325, 0.0369], ["As", 0.6245, 0.3669, 0.0479], ["As", 0.8917, 0.1383, 0.0394], ["As", 0.626, 0.8705, 0.0429], ["As", 0.8849, 0.6344, 0.055], ["In", 0.9836, 0.2946, 0.9928], ["In", 0.2452, 0.0002, 0.0032], ["In", 0.969, 0.7257, 0.9938], ["In", 0.2151, 0.5357, 0.0011], ["In", 0.5414, 0.2221, 0.001], ["In", 0.7669, 0.9954, 0.0064], ["In", 0.5359, 0.7311, 0.9937], ["In", 0.7578, 0.5068, 0.0167], ["Ga", 0.5521, 0.7484, 0.8922], ["B", 0.8075, 0.8337, 0.9417], ["O", 0.6676, 0.7767, 0.8537], ["B", 0.9967, 0.2354, 0.745], ["B", 0.3249, 0.9356, 0.7599], ["B", 0.2301, 0.4947, 0.9025], ["O", 0.9799, 0.8677, 0.6945], ["B", 0.0643, 0.3278, 0.607], ["O", 0.1808, 0.7126, 0.6083], ["O", 0.1673, 0.416, 0.8815], ["O", 0.6271, 0.0765, 0.9825], ["O", 0.9277, 0.309, 0.8821], ["O", 0.2699, 0.6573, 0.7589], ["O", 0.9618, 0.8665, 0.507], ["O", 0.1831, 0.4641, 0.5405], ["O", 0.4905, 0.6244, 0.5893], ["O", 0.3668, 0.9118, 0.4586], ["O", 0.1373, 0.2079, 0.8549], ["O", 0.5706, 0.3951, 0.5479], ["O", 0.3543, 0.4315, 0.754], ["Ga", 0.1423, 0.3736, 0.5006], ["Ga", 0.2746, 0.7398, 0.7145], ["O", 0.9027, 0.8049, 0.5901], ["B", 0.5718, 0.3603, 0.6336], ["Ga", 0.7161, 0.6127, 0.9391], ["O", 0.9926, 0.4733, 0.9366], ["O", 0.2655, 0.0085, 0.7417], ["Ga", 0.3903, 0.5383, 0.7875], ["B", 0.5405, 0.0144, 0.6266], ["O", 0.0694, 0.241, 0.9403], ["Ga", 0.9693, 0.2067, 0.4702], ["B", 0.2998, 0.9832, 0.4797], ["O", 0.4115, 0.6932, 0.485], ["Ga", 0.0763, 0.2952, 0.8906], ["O", 0.3577, 0.4844, 0.8959], ["Ga", 0.1147, 0.5399, 0.8457], ["O", 0.3995, 0.4471, 0.4743], ["B", 0.5118, 0.3419, 0.8133], ["O", 0.4722, 0.2901, 0.7785], ["B", 0.9678, 0.8332, 0.905], ["O", 0.5576, 0.0508, 0.9193], ["B", 0.1249, 0.1447, 0.9496], ["B", 0.0731, 0.376, 0.7888], ["B", 0.8307, 0.2888, 0.861], ["O", 0.8666, 0.8837, 0.9109], ["O", 0.445, 0.9638, 0.6197], ["B", 0.4216, 0.1609, 0.5043], ["B", 0.4046, 0.9082, 0.5874], ["O", 0.5153, 0.0711, 0.7262], ["O", 0.2566, 0.5701, 0.8164], ["B", 0.1814, 0.2302, 0.8211], ["B", 0.6212, 0.4443, 0.5191], ["B", 0.8263, 0.7545, 0.7961], ["O", 0.7528, 0.0611, 0.9332], ["B", 0.7149, 0.0525, 0.5824], ["Ga", 0.7503, 0.0682, 0.4928], ["O", 0.8615, 0.8577, 0.4515], ["Ga", 0.2222, 0.1502, 0.7499], ["O", 0.6098, 0.0332, 0.5959], ["O", 0.8436, 0.8577, 0.9779], ["O", 0.8048, 0.0755, 0.6022], ["O", 0.0355, 0.8683, 0.8775], ["O", 0.5401, 0.2717, 0.6134], ["B", 0.3774, 0.3257, 0.7546], ["Ga", 0.4776, 0.9366, 0.826], ["O", 0.3426, 0.3086, 0.5619], ["O", 0.4983, 0.6388, 0.7737], ["O", 0.1591, 0.8092, 0.6962], ["O", 0.4564, 0.9096, 0.553], ["O", 0.0001, 0.652, 0.5357], ["Ga", 0.5029, 0.7755, 0.7478], ["O", 0.9754, 0.289, 0.5946], ["B", 0.885, 0.4891, 0.9513], ["O", 0.7961, 0.8607, 0.648], ["O", 0.3577, 0.0788, 0.4912], ["O", 0.5453, 0.4664, 0.6248], ["O", 0.6642, 0.1748, 0.7009], ["O", 0.3222, 0.9884, 0.9428], ["O", 0.819, 0.5789, 0.665], ["O", 0.8008, 0.2599, 0.5321], ["O", 0.4397, 0.3946, 0.9518], ["B", 0.7706, 0.5573, 0.5847], ["O", 0.725, 0.7669, 0.9328], ["O", 0.8929, 0.3257, 0.4509], ["B", 0.8645, 0.8301, 0.4893], ["O", 0.6282, 0.3398, 0.6673], ["O", 0.9818, 0.6146, 0.6999], ["B", 0.5698, 0.5572, 0.6044], ["Ga", 0.5341, 0.147, 0.7695], ["O", 0.1373, 0.8518, 0.5645], ["O", 0.0942, 0.9761, 0.8268], ["O", 0.4876, 0.1461, 0.5367], ["O", 0.1323, 0.1178, 0.9861], ["O", 0.2473, 0.1487, 0.8048], ["O", 0.4971, 0.8056, 0.9407], ["O", 0.5919, 0.2765, 0.9497], ["O", 0.1085, 0.679, 0.8016], ["Ga", 0.2622, 0.414, 0.5815], ["Ga", 0.7297, 0.6407, 0.4983], ["O", 0.5907, 0.6102, 0.9088], ["O", 0.0602, 0.808, 0.7539], ["O", 0.5627, 0.3956, 0.8977], ["O", 0.4752, 0.4458, 0.8223], ["O", 0.7632, 0.2206, 0.6436], ["O", 0.0836, 0.1376, 0.4468], ["O", 0.7279, 0.709, 0.7801], ["O", 0.9924, 0.7496, 0.9289], ["B", 0.2099, 0.8045, 0.589], ["B", 0.3329, 0.6706, 0.5104], ["O", 0.8589, 0.5979, 0.9684], ["O", 0.6954, 0.3907, 0.4958], ["O", 0.8367, 0.489, 0.6056], ["B", 0.7185, 0.714, 0.7384], ["O", 0.6575, 0.6608, 0.4519], ["O", 0.3378, 0.9379, 0.8004], ["O", 0.986, 0.4914, 0.6473], ["Ga", 0.2323, 0.0171, 0.8309], ["O", 0.0797, 0.1629, 0.7394], ["O", 0.8773, 0.0755, 0.6651], ["O", 0.5737, 0.0467, 0.6617], ["O", 0.6053, 0.5538, 0.5112], ["O", 0.9574, 0.4666, 0.5381], ["O", 0.8126, 0.6858, 0.7209], ["O", 0.0415, 0.4617, 0.8097], ["O", 0.9832, 0.5787, 0.8712], ["Ga", 0.9259, 0.3272, 0.5458], ["O", 0.439, 0.2586, 0.4864], ["O", 0.1527, 0.5602, 0.6729], ["Ga", 0.457, 0.9418, 0.921], ["Ga", 0.0541, 0.6089, 0.9231], ["O", 0.8576, 0.4037, 0.9796], ["O", 0.3131, 0.849, 0.5937], ["O", 0.4915, 0.6519, 0.8501], ["O", 0.8067, 0.5932, 0.5501], ["B", 0.2598, 0.0293, 0.9127], ["B", 0.7305, 0.8668, 0.8432], ["B", 0.3872, 0.5989, 0.5797], ["O", 0.8, 0.4924, 0.919], ["O", 0.5242, 0.0771, 0.8173], ["B", 0.8173, 0.1215, 0.6384], ["Ga", 0.8167, 0.0382, 0.8865], ["Ga", 0.0073, 0.798, 0.5512], ["O", 0.6408, 0.5995, 0.9854], ["O", 0.1075, 0.6363, 0.9742], ["Ga", 0.1239, 0.5881, 0.5164], ["O", 0.9233, 0.7099, 0.7884], ["O", 0.7834, 0.7804, 0.5088], ["B", 0.0445, 0.5551, 0.6736], ["O", 0.0958, 0.4983, 0.4744], ["O", 0.8169, 0.8428, 0.8193], ["O", 0.3393, 0.6321, 0.547], ["O", 0.8902, 0.2123, 0.7374], ["O", 0.6851, 0.1591, 0.7789], ["Ga", 0.7812, 0.1191, 0.7403], ["B", 0.5795, 0.0938, 0.6963], ["O", 0.9516, 0.0449, 0.8663], ["O", 0.474, 0.8763, 0.8732], ["B", 0.3596, 0.4436, 0.9327], ["O", 0.2993, 0.0136, 0.8772], ["Ga", 0.657, 0.1581, 0.8313], ["O", 0.7933, 0.3818, 0.845], ["O", 0.897, 0.0764, 0.4828], ["O", 0.3731, 0.8477, 0.7392], ["O", 0.5472, 0.8432, 0.7932], ["O", 0.0364, 0.2717, 0.513], ["O", 0.7794, 0.186, 0.8611], ["Ga", 0.4865, 0.2844, 0.5654], ["B", 0.6876, 0.2465, 0.6697], ["B", 0.8709, 0.6259, 0.6956], ["O", 0.5794, 0.285, 0.8344], ["B", 0.064, 0.8289, 0.7145], ["O", 0.7067, 0.207, 0.4764], ["Ga", 0.5069, 0.515, 0.8744], ["O", 0.0124, 0.3413, 0.7589], ["B", 0.7357, 0.2881, 0.5022], ["B", 0.8792, 0.5172, 0.6399], ["O", 0.3229, 0.5361, 0.605], ["Ga", 0.5856, 0.7051, 0.8131], ["O", 0.7732, 0.977, 0.7294], ["O", 0.1866, 0.5992, 0.8951], ["B", 0.6433, 0.0676, 0.9431], ["O", 0.1954, 0.9628, 0.4856], ["O", 0.2251, 0.6874, 0.4973], ["B", 0.8519, 0.8345, 0.6193], ["O", 0.7125, 0.9714, 0.855], ["Ga", 0.8589, 0.9443, 0.6894], ["B", 0.368, 0.345, 0.479], ["O", 0.1596, 0.3572, 0.6159], ["Ga", 0.556, 0.0047, 0.5353], ["O", 0.3539, 0.6793, 0.6775], ["O", 0.8684, 0.5733, 0.4889], ["Ga", 0.2529, 0.633, 0.6438], ["O", 0.1653, 0.0856, 0.9193], ["O", 0.6277, 0.7501, 0.7216], ["O", 0.7122, 0.0342, 0.5437], ["O", 0.2573, 0.3099, 0.4756], ["B", 0.9071, 0.5645, 0.5284], ["B", 0.0244, 0.9662, 0.8567], ["O", 0.2524, 0.4609, 0.9446], ["O", 0.1687, 0.3182, 0.7981], ["B", 0.5372, 0.3559, 0.9317], ["Ga", 0.8829, 0.4686, 0.8758], ["B", 0.2106, 0.6415, 0.7905], ["B", 0.0294, 0.7358, 0.7801], ["O", 0.3322, 0.2418, 0.7358], ["O", 0.6729, 0.5935, 0.5969], ["O", 0.6087, 0.0019, 0.484]]}, "definitions": "The barrier for holes is the channel's valence edge less the insulator's, and that for electrons is the insulator's conduction edge less the channel's. By our own rule, the glass's valence edge passes over one filled level for every 20 anions, which in oxides usually puts it 0.2 to 0.7 eV under the highest, and with nitrogen can put it further. Its conduction edge passes over up to as many empty levels that are spread over fewer than ten atoms.", "run_times": ["r²SCAN and HSE06 on the channel's crystal in our DFT code (8 atoms): 52 s on 16 vCPUs (AMD EPYC).", "melt, quench and vibrations of the glass with PET-MAD, 6 runs (125 atoms): 2,158 to 3,386 s each on 4 vCPUs (AMD EPYC).", "r²SCAN relaxation of the glass in our DFT code, 6 runs (125 atoms): 205 to 811 s each on 16 vCPUs (AMD EPYC, Intel Xeon).", "levels of the glass in our DFT code, once with HSE06 and twice with dielectric-dependent PBE0, 6 runs (125 atoms): 286 to 542 s each on 16 vCPUs (AMD EPYC).", "melt and quench of the insulator on the channel with PET-MAD, 10 runs (295 atoms): 752 to 2,390 s each on 16 vCPUs (AMD EPYC, Intel Xeon).", "r²SCAN relaxation of the stack in our DFT code, 10 runs (295 atoms): 322 to 538 s each on 16 vCPUs (AMD EPYC, Intel Xeon)."]}